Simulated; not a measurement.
{"material": "amorphous SiO₂/largely crystalline HfO₂ with an oxide layer of 75% Ba and 25% Ga", "family": "dipole layers between amorphous silica and largely crystalline hafnia", "design": {"dopant": "Ba", "codopant": "Ga", "share": 25}, "added_cations_1e14_per_cm2": {"Ba": 5.44, "Ga": 1.81}, "method": "Learned potentials made this structure. NEP89 quenched the two films, and PET-MAD relaxed them, and then, with every mass set to 25 u, melted the middle of the stack at 5000 K, held it at 3200 K for 4.5 ps, cooled it to 1400 K in 9 ps and then to 100 K, and relaxed it. r²SCAN at 500 eV (PAW, Γ point, dipole correction) then relaxed it for up to 12 steps, towards 0.12 eV/Å. Atoms tagged 0 stayed where the potentials put them, and those tagged 2 moved as one body. The undoped stacks' and crystalline oxides' values were calculated beforehand in the DFT code, with the same PAW files. A threshold shift is the vacuum step of a blank, which is the same stack with a layer of HfO₂, less this stack's.", "check_against_measurements": "This method missed its check: for six elements, differences between mean shifts were 0.32 V off, where 0.25 was allowed and predicting no change gives 0.44. That supports a large change's direction, and not its size. The other quantities are unchecked. No measured shift was compared for Ba. No measured shift was compared for Ga.", "limits": "There is no silicon channel, gate metal or fixed charge, and the layer was put at the interface by hand. The potentials have no explicit long-range electrostatics. PET-MAD's energies favour large dipoles more than r²SCAN's do, so it probably exaggerates differences between layers. The slab's free faces can set its gap. The melt's height is fixed by an assumed volume for each oxide, which the added thickness mostly repeats.", "note": "This is one small glass. Its step scatters from glass to glass by 0.6 to 1.2 V, depending on the layer, so only the mean of many is a prediction. A state's shares are as the DFT code divides it among the atoms, and another division would give other shares.", "zero_of_the_shifts": "The blank only adds HfO₂ to HfO₂, which should shift nothing, yet its vacuum step lies 0.26 ± 0.05 V from that of the stack with no layer, for an unknown cause. So the zero of these shifts is unsure by about that much, and those from the blank were mostly more negative than the measured ones.", "threshold_shift_of_all_cells_V": {"mean": -0.986, "standard_error": 0.088, "cells": 128, "mean_from_the_stack_with_no_layer": -0.721}, "r2SCAN": {"vacuum_step_hafnia_less_silica_eV": -1.023, "slab_gap_eV": 4.136, "highest_filled_state_shares": {"O": 0.95, "Si": 0.0, "Hf": 0.02, "Ba": 0.01, "Ga": 0.01}, "lowest_empty_state_shares": {"O": 0.55, "Si": 0.03, "Hf": 0.24, "Ba": 0.17, "Ga": 0.02}, "threshold_shift_V": -0.244, "largest_force_left_eV_per_angstrom": 0.086, "dopants": {"Ba": {"effective_coordination_number": 5.38, "oxygen_bond_angstrom": 2.689, "share_of_its_oxygens_on_Si": 0.43, "share_of_its_oxygens_on_Hf": 0.61}, "Ga": {"effective_coordination_number": 4.32, "oxygen_bond_angstrom": 1.888, "share_of_its_oxygens_on_Si": 0.33, "share_of_its_oxygens_on_Hf": 0.67}}, "Si_O_Si_bridges": 45, "oxygens_on_one_Si": 7, "O_O_bonds": 0}, "structure_from_the_learned_potentials": {"cell_angstrom": [10.5, 10.5, 30.0], "elements": "O O Si O O O O O O Si Si O Si Si Si O O O Si O O O Si O O O Si Si O O Si O O O Si O Si O O Si O O O O O Si O Si O Si Si O O Si Si Si O O O O O Si O O O O Si Si O O O O Hf O O Hf Hf O O Hf O O O Hf O O O O O O O O O Hf O O O Hf Hf O O Hf O Hf O O Hf O Hf O Hf O O O Hf O Hf Hf O O O O O Hf Hf O Hf Hf Hf Hf O O O O O O Hf O O O O Hf O O O Ba Ga Ba O Ga O O Ba O Ba O O Ba O O Ba", "tags": "01111011100000101111101111100001011011100010001001100011011011101101010121122121111122211211222211222111122221212111122222112112111111221122222211111111111111111", "positions_angstrom": [[4.499, 5.243, 8.304], [2.048, 2.806, 9.968], [4.812, 4.011, 12.232], [6.468, 7.345, 13.698], [2.969, 8.01, 12.054], [5.368, 9.921, 8.134], [5.143, 4.744, 10.824], [10.313, 10.057, 11.425], [8.953, 5.288, 11.274], [0.792, 3.009, 8.955], [7.914, 2.068, 6.68], [8.447, 5.785, 8.814], [2.76, 0.124, 5.94], [0.438, 2.083, 6.17], [8.383, 6.406, 10.277], [2.792, 8.955, 5.526], [0.612, 4.282, 11.605], [9.25, 7.803, 10.139], [9.363, 3.7, 11.174], [6.997, 6.896, 10.966], [0.211, 7.595, 12.172], [0.823, 3.657, 5.785], [4.132, 8.434, 10.971], [6.221, 0.994, 10.146], [8.205, 8.729, 12.356], [7.401, 1.19, 12.642], [0.462, 0.307, 12.754], [3.788, 9.513, 8.327], [1.086, 4.467, 8.236], [6.609, 2.054, 5.675], [2.963, 7.455, 6.357], [4.504, 7.166, 10.085], [4.731, 3.863, 6.05], [5.315, 2.462, 12.027], [4.203, 5.613, 9.832], [4.02, 1.155, 5.521], [2.088, 4.02, 11.062], [1.733, 7.257, 14.278], [5.466, 8.86, 11.801], [8.201, 5.135, 7.356], [9.337, 1.757, 5.927], [6.716, 5.608, 6.788], [9.658, 0.545, 13.741], [8.079, 3.522, 7.384], [2.84, 0.066, 7.559], [6.01, 0.874, 8.55], [7.735, 3.107, 10.88], [5.057, 2.26, 6.208], [9.622, 5.495, 6.586], [8.645, 1.793, 13.492], [6.719, 1.973, 11.345], [3.342, 8.028, 7.834], [1.396, 0.926, 5.48], [5.08, 5.308, 6.775], [1.589, 8.02, 12.868], [8.079, 1.736, 16.464], [7.493, 1.018, 7.871], [1.321, 9.536, 13.463], [3.152, 3.797, 12.301], [1.676, 6.366, 6.374], [2.681, 5.343, 10.303], [6.754, 7.89, 12.237], [9.916, 3.004, 9.793], [4.261, 6.503, 5.977], [3.554, 9.555, 9.959], [9.374, 2.992, 12.704], [0.707, 5.04, 6.724], [9.59, 8.602, 11.49], [0.707, 1.94, 7.752], [1.412, 1.53, 12.655], [5.08, 1.998, 7.82], [8.311, 2.451, 14.95], [9.107, 4.683, 22.981], [5.721, 10.125, 20.893], [7.131, 9.473, 18.482], [3.856, 2.096, 24.087], [7.356, 2.097, 24.089], [5.229, 3.945, 16.959], [5.605, 6.045, 24.462], [2.172, 8.536, 18.974], [2.182, 9.899, 20.817], [6.174, 7.564, 20.038], [7.908, 6.071, 18.294], [9.679, 6.507, 17.528], [0.352, 8.819, 22.705], [9.108, 3.241, 24.511], [3.855, 8.818, 22.702], [3.95, 1.682, 16.545], [3.07, 4.419, 18.781], [3.86, 6.097, 22.503], [2.097, 7.183, 20.526], [0.213, 5.226, 18.796], [7.35, 8.817, 22.704], [9.1, 9.931, 22.988], [7.354, 6.099, 22.503], [9.101, 0.797, 24.461], [1.448, 0.24, 15.717], [1.226, 3.511, 19.396], [5.603, 9.935, 22.992], [7.36, 3.568, 22.695], [2.105, 3.238, 24.505], [0.177, 6.444, 20.454], [5.199, 1.823, 19.164], [3.656, 5.735, 20.229], [8.789, 7.477, 20.603], [0.356, 6.099, 22.502], [5.608, 4.685, 22.98], [5.604, 0.8, 24.468], [0.352, 7.342, 24.092], [9.147, 10.255, 20.815], [3.854, 7.343, 24.091], [9.361, 0.857, 16.795], [9.1, 8.487, 24.516], [5.603, 4.946, 20.738], [0.52, 0.592, 20.349], [3.908, 9.784, 18.741], [7.404, 5.958, 20.265], [0.354, 2.095, 24.085], [2.103, 6.043, 24.458], [3.858, 3.567, 22.693], [2.104, 0.796, 24.458], [0.352, 0.848, 22.502], [3.874, 7.113, 18.818], [7.512, 9.116, 20.339], [7.35, 7.342, 24.092], [10.18, 2.272, 19.75], [1.092, 8.805, 15.654], [2.103, 9.93, 22.986], [5.376, 8.409, 18.3], [3.279, 3.496, 16.956], [6.678, 0.904, 16.254], [9.044, 4.859, 20.872], [0.966, 10.337, 18.532], [2.298, 8.125, 16.958], [3.862, 0.848, 22.504], [2.104, 8.486, 24.514], [3.986, 0.677, 20.225], [1.887, 4.758, 20.921], [7.351, 0.848, 22.505], [0.356, 3.568, 22.691], [5.601, 8.49, 24.52], [2.108, 4.682, 22.98], [9.104, 6.045, 24.46], [5.606, 3.243, 24.506], [5.725, 7.764, 16.532], [4.167, 6.511, 14.952], [0.669, 1.04, 17.138], [7.106, 4.919, 15.649], [9.846, 8.186, 16.259], [5.626, 2.103, 17.36], [2.769, 4.262, 15.289], [9.586, 5.415, 15.967], [3.498, 1.493, 14.04], [5.351, 4.598, 13.584], [7.629, 2.311, 20.19], [1.333, 2.725, 17.483], [0.254, 7.772, 18.891], [0.573, 4.524, 14.202], [7.616, 2.822, 17.552], [2.275, 1.89, 20.165], [7.581, 9.107, 15.384]]}, "structure_after_r2SCAN": {"cell_angstrom": [10.5, 10.5, 30.0], "elements": "O O Si O O O O O O Si Si O Si Si Si O O O Si O O O Si O O O Si Si O O Si O O O Si O Si O O Si O O O O O Si O Si O Si Si O O Si Si Si O O O O O Si O O O O Si Si O O O O Hf O O Hf Hf O O Hf O O O Hf O O O O O O O O O Hf O O O Hf Hf O O Hf O Hf O O Hf O Hf O Hf O O O Hf O Hf Hf O O O O O Hf Hf O Hf Hf Hf Hf O O O O O O Hf O O O O Hf O O O Ba Ga Ba O Ga O O Ba O Ba O O Ba O O Ba", "tags": "01111011100000101111101111100001011011100010001001100011011011101101010121122121111122211211222211222111122221212111122222112112111111221122222211111111111111111", "positions_angstrom": [[4.499, 5.243, 8.304], [2.071, 2.805, 9.948], [4.865, 4.008, 12.25], [6.559, 7.434, 13.714], [3.088, 8.048, 12.092], [5.368, 9.921, 8.134], [5.175, 4.719, 10.822], [10.448, 10.037, 11.428], [9.027, 5.286, 11.276], [0.792, 3.009, 8.955], [7.914, 2.068, 6.68], [8.447, 5.785, 8.814], [2.76, 0.124, 5.94], [0.438, 2.083, 6.17], [8.448, 6.403, 10.283], [2.792, 8.955, 5.526], [0.665, 4.236, 11.632], [9.352, 7.778, 10.136], [9.415, 3.694, 11.211], [7.081, 6.911, 10.995], [0.33, 7.582, 12.173], [0.823, 3.657, 5.785], [4.219, 8.44, 10.965], [6.232, 1.027, 10.145], [8.329, 8.737, 12.346], [7.475, 1.169, 12.639], [0.559, 0.276, 12.78], [3.788, 9.513, 8.327], [1.086, 4.467, 8.236], [6.609, 2.054, 5.675], [2.963, 7.455, 6.357], [4.555, 7.154, 10.089], [4.731, 3.863, 6.05], [5.384, 2.46, 12.078], [4.234, 5.602, 9.843], [4.02, 1.155, 5.521], [2.138, 3.992, 11.069], [1.866, 7.208, 14.281], [5.569, 8.893, 11.753], [8.201, 5.135, 7.356], [9.337, 1.757, 5.927], [6.716, 5.608, 6.788], [9.741, 0.514, 13.744], [8.079, 3.522, 7.384], [2.84, 0.066, 7.559], [6.01, 0.874, 8.55], [7.776, 3.12, 10.918], [5.057, 2.26, 6.208], [9.622, 5.495, 6.586], [8.715, 1.756, 13.51], [6.772, 1.97, 11.362], [3.342, 8.028, 7.834], [1.396, 0.926, 5.48], [5.08, 5.308, 6.775], [1.696, 8.007, 12.892], [8.275, 1.659, 16.527], [7.493, 1.018, 7.871], [1.403, 9.508, 13.505], [3.205, 3.772, 12.309], [1.676, 6.366, 6.374], [2.714, 5.335, 10.325], [6.856, 7.94, 12.242], [9.939, 2.994, 9.818], [4.261, 6.503, 5.977], [3.587, 9.549, 9.963], [9.423, 2.982, 12.741], [0.707, 5.04, 6.724], [9.71, 8.585, 11.48], [0.707, 1.94, 7.752], [1.506, 1.508, 12.713], [5.08, 1.998, 7.82], [8.397, 2.365, 14.994], [9.379, 4.523, 23.089], [5.982, 9.981, 20.994], [7.398, 9.314, 18.585], [4.127, 1.936, 24.195], [7.627, 1.937, 24.197], [5.452, 3.85, 17.043], [5.876, 5.885, 24.57], [2.421, 8.374, 19.063], [2.443, 9.733, 20.904], [6.446, 7.411, 20.139], [8.189, 5.941, 18.414], [9.943, 6.334, 17.619], [0.623, 8.659, 22.813], [9.38, 3.081, 24.619], [4.127, 8.659, 22.81], [4.167, 1.627, 16.536], [3.326, 4.288, 18.866], [4.131, 5.937, 22.611], [2.352, 7.021, 20.612], [0.47, 5.066, 18.896], [7.621, 8.658, 22.812], [9.372, 9.771, 23.096], [7.625, 5.939, 22.611], [9.373, 0.637, 24.569], [1.655, 0.124, 15.79], [1.504, 3.35, 19.498], [5.875, 9.775, 23.099], [7.632, 3.408, 22.803], [2.376, 3.078, 24.613], [0.426, 6.288, 20.558], [5.43, 1.658, 19.231], [3.912, 5.582, 20.325], [9.054, 7.325, 20.736], [0.628, 5.939, 22.61], [5.88, 4.525, 23.088], [5.876, 0.64, 24.576], [0.624, 7.182, 24.199], [9.418, 10.097, 20.918], [4.126, 7.183, 24.199], [9.593, 0.818, 16.83], [9.371, 8.327, 24.624], [5.872, 4.788, 20.845], [0.779, 0.446, 20.454], [4.16, 9.632, 18.826], [7.665, 5.81, 20.386], [0.626, 1.936, 24.193], [2.375, 5.883, 24.566], [4.13, 3.407, 22.801], [2.375, 0.636, 24.566], [0.623, 0.688, 22.61], [4.132, 6.972, 18.918], [7.78, 8.962, 20.442], [7.622, 7.183, 24.2], [10.44, 2.117, 19.838], [1.295, 8.69, 15.728], [2.375, 9.77, 23.094], [5.632, 8.262, 18.406], [3.498, 3.437, 17.0], [6.897, 0.777, 16.374], [9.315, 4.708, 20.975], [1.197, 10.198, 18.618], [2.515, 7.994, 17.014], [4.133, 0.688, 22.612], [2.375, 8.326, 24.622], [4.245, 0.507, 20.319], [2.16, 4.593, 21.024], [7.623, 0.689, 22.613], [0.628, 3.408, 22.799], [5.872, 8.33, 24.628], [2.379, 4.522, 23.088], [9.376, 5.885, 24.568], [5.878, 3.083, 24.614], [5.968, 7.628, 16.629], [4.33, 6.514, 14.967], [0.9, 0.914, 17.236], [7.279, 4.873, 15.73], [10.082, 8.044, 16.359], [5.821, 1.993, 17.429], [2.955, 4.274, 15.379], [9.787, 5.259, 16.044], [3.629, 1.36, 14.062], [5.43, 4.635, 13.574], [7.874, 2.163, 20.271], [1.61, 2.584, 17.576], [0.504, 7.615, 18.988], [0.767, 4.396, 14.242], [7.824, 2.739, 17.621], [2.535, 1.734, 20.282], [7.821, 9.003, 15.513]]}, "run_times": ["melt and quench of 2 cells with the learned potential PET-MAD, 64 runs (161 atoms): 2,061 to 5,702 s each on 4 vCPUs (AMD EPYC, Intel Xeon).", "r²SCAN relaxation, 128 runs (161 atoms): 118 to 1,322 s each on 16 vCPUs (AMD EPYC, Intel Xeon).", "HSE06 single point, 4 runs (161 atoms): 533 to 965 s each on 16 vCPUs (AMD EPYC, Intel Xeon)."]}